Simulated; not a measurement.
{"formula": "Gd2SnS5", "space_group": "Pbam", "property": "infrared spectrum", "method": {"name": "r²SCAN, from the harmonic vibrations at Γ and the Born charges, with those charges from Berry phases, and with the electronic permittivity in PBEsol", "program": "dft", "known_error": "In our tests of r²SCAN on 200 measured infrared and Raman lines of 41 crystals, half of the frequencies were within 1.6% and nine in ten within 7%, soft ones worst, but no intensity was compared with a measurement; none of those tests was on a magnet."}, "notes": ["By symmetry, the optical modes are 6Ag + 6B1g + 3B2g + 3B3g, seen in Raman spectra alone; 4B1u + 9B2u + 9B3u, seen in infrared spectra alone; and 5Au, seen in neither.", "Only a few kinds of bond are examined in naming a mode's motion, so it may also stretch others.", "The lines are at their harmonic, transverse frequencies. Stability away from Γ wasn't calculated. Intensities are areas, averaged over directions and for a mole of the formula as it's written. A relative one has the largest as 100, and is null where symmetry forbids the line. Brackets give the direction of the field that is absorbed. Only the main shares of the kinetic energy are given.", "The values leave out spin–orbit coupling.", "The remaining notes are on the crystal's structure and ground state.", "r²SCAN can choose the wrong magnetic order, or give one to a crystal that really has none."], "caution": "Some of these results are doubtful; see the notes after them.", "structure": {"cell": {"a": 7.794, "b": 11.368, "c": 3.836}, "sites": [["Gd", "4g", 0.0311, 0.327, 0], ["Sn", "2b", 0, 0, 0.5], ["S", "2d", 0, 0.5, 0.5], ["S", "4g", 0.1701, 0.0939, 0], ["S", "4h", 0.1737, 0.8058, 0.5]], "relaxed_in": "r²SCAN", "starting_structure": "a measured one from the Crystallography Open Database"}, "values": {"infrared_active_lines": 22, "strongest_line_cm-1": null}, "ground_state": {"method": "r²SCAN", "program": "dft", "energy_above_hull_meV_per_atom": 2, "magnetic_order": "antiferromagnetic"}, "notes_on_the_results": {"notes": ["Those differ slightly, which adds to the error of any difference between the runs, and can by itself fail a check.", "HSE06 gave no electronic permittivity. The response to a field didn't converge with the k-points of our usual mesh, and no finer one was run. So PBEsol stood in for HSE06. In our tests PBEsol+U's value was 8 to 34% above HSE06's in seven magnets, and 81% in one with a narrow gap, so it doesn't compare well with another crystal's in HSE06. In PBEsol the gap is only 0.06 eV, under our limit of 0.1 eV, below which the response to a field may not be converged. So the spectrum's numbers are only as calculated, and none but the number of lines counts as a value.", "The Born charges, as means over directions and each element's atoms, are 4.10 for Gd, 4.61 for Sn and −2.56 for S. A line's dipole needn't follow from the mean Born charges, since their principal values run from −3.76 to −1.67 for S.", "The remaining notes are on the crystal's structure and ground state.", "In r²SCAN, a gap as narrow as this crystal's is often half the real one, or less."]}, "run_times": {"this_property": ["r²SCAN finite-difference Γ-point phonons with their ground state (16 atoms, 120 k-points, spin-polarised): 12 min on 16 vCPUs (AMD EPYC).", "r²SCAN single point with Berry-phase polarisation, 17 runs (16 atoms, 200 k-points, spin-polarised): 36 to 67 s each on 16 vCPUs (AMD EPYC), summing to 14 min.", "HSE06 single point (16 atoms, 24 k-points, spin-polarised): 62 s on 16 vCPUs (AMD EPYC).", "HSE06 DFPT permittivity and Born charges with their ground state (16 atoms, 24 k-points, spin-polarised): 42 min on 32 vCPUs (AMD EPYC).", "PBEsol single point, 2 runs (16 atoms, spin-polarised): 16 s (24 k-points) and 37 s (120 k-points) on 4 vCPUs (AMD EPYC).", "PBEsol single point with band energies, 2 runs (16 atoms, 120 k-points, spin-polarised): 16 s (bands at 11 k-points) and 34 s (bands at 88 k-points) on 16 vCPUs (AMD EPYC).", "PBEsol DFPT permittivity and Born charges with their ground state (16 atoms, 120 k-points, 672-point k-mesh for the field's response in a reduced basis, spin-polarised): 11 min on 16 vCPUs (AMD EPYC).", "PBEsol DFPT permittivity and Born charges with their ground state (16 atoms, 468 k-points, further k-points of its own for the field's response, spin-polarised): 7.6 min on 16 vCPUs (AMD EPYC).", "Together these used 35 vCPU-hours."]}}